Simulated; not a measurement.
{"formula": "Co3PdSe8", "space_group": "C2/m", "property": "plasma frequency and Fermi velocity", "method": {"name": "r²SCAN+rVV10", "program": "The DFT code and BoltzTraP2 26.3.1", "known_error": "In our tests on 28 metals, its plasma frequencies missed the measured ones by 13% in the median and were mostly too high, most of all in the magnets Fe and FeSn, at 1.7 and 2.6 times the measured."}, "notes": ["BoltzTraP2 interpolated the bands from 5448 irreducible k-points. The sums over the Fermi surface are at 300 K, without spin–orbit coupling. The plasma frequency is Drude's, unscreened. All electrons are taken to have one mean free path λ, which isn't calculated. Correlations that make electrons heavier are left out."], "values": {"plasma_frequency_eV": 3.84, "rms_fermi_velocity_1e5_m_per_s": 4.44, "resistivity_times_mean_free_path_1e-16_ohm_m2": 16.2, "lowest_plasma_frequency_eV": 2.96, "highest_plasma_frequency_eV": 4.3, "resistivity_times_mean_free_path_along_best_axis_1e-16_ohm_m2": 13.1, "resistivity_times_mean_free_path_along_worst_axis_1e-16_ohm_m2": 25.4}, "structure": {"cell": {"a": 10.052, "b": 7.091, "c": 7.899, "beta": 128.91}, "sites": [["Co", "2a", 0, 0, 0], ["Co", "4f", 0.25, 0.25, 0.5], ["Pd", "2b", 0, 0.5, 0], ["Se", "4i", 0.0474, 0, 0.3364], ["Se", "4i", 0.4486, 0, 0.6473], ["Se", "8j", 0.2109, 0.2381, 0.1727]], "relaxed_in": "r²SCAN+rVV10", "starting_structure": "a calculated one from the Alexandria database"}, "ground_state": {"method": "r²SCAN+rVV10", "program": "dft", "energy_above_hull_meV_per_atom": 42, "magnetic_order": "none"}, "notes_on_the_results": {"notes": ["The plasma frequency is 4.30 eV at 2° from the normal to the ab plane, 4.11 along b and 2.96 at 2° from a, with a root mean square of 3.84. On their own k-mesh, these sums have 0.52 states per eV and atom at the Fermi level.", "The resistivity times λ is 13.1 × 10⁻¹⁶ Ω m² normal to the ab plane, 14.3 along b and 25.4 along a, with a harmonic mean of 16.2."]}, "run_times": {"this_property": ["r²SCAN+rVV10 single point with band energies, 14 runs (12 atoms, 192 k-points): from 10 s (bands at 97 k-points) to 98 s (bands at 320 k-points) on 16 vCPUs, summing to 10 min.", "BoltzTraP2, band interpolation and Boltzmann transport, 4 runs (12 atoms, 6 bands): from 6 s (97 irreducible k-points) to 28 s (1,969 irreducible k-points) on 4 vCPUs (AMD EPYC), summing to 51 s.", "BoltzTraP2, band interpolation and Boltzmann transport (12 atoms, 6 bands, 5,448 irreducible k-points): 70 s on 32 vCPUs (Intel Xeon).", "Together these used 3.5 vCPU-hours."]}}